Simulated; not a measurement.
{"formula": "YPt8Sb2", "space_group": "C2/m", "property": "Bader charges", "method": {"name": "r²SCAN, with Bader's analysis of the density", "program": "our DFT code", "known_error": "In our tests on over 100 crystals, our DFT code's and VASP's mean charges of an element differed by 0.01 e in the median, and by about 0.3 e at most, in perchlorates, where our DFT code's match a calculation with all the electrons."}, "notes": ["Sites are numbered by element in the order of the structure's list, and are given only where an element's atoms differ by 0.05 e or more.", "A Bader charge is not an oxidation state: in a salt it's usually smaller, and in an alloy it also counts how the atoms share the space.", "Our own script averages the atoms' charges, and gives any maximum of the density on a bond between two like atoms of a non-metal or metalloid to those atoms.", "Electrons between the atoms, as in an electride, count as an atom's unless the density has a maximum there.", "The values leave out spin–orbit coupling."], "values": {"mean_charges_e": {"Y": 1.95, "Pt": -0.48, "Sb": 0.95}, "charges_of_unlike_sites_e": {"Pt1": -0.45, "Pt2": -0.54, "Pt3": -0.4, "Pt4": -0.53}, "mean_basin_volumes_Å3": {"Y": 15.1, "Pt": 19.2, "Sb": 16.5}}, "structure": {"cell": {"a": 13.393, "b": 4.19, "c": 9.299, "beta": 129.44}, "sites": [["Y", "2a", 0, 0, 0], ["Pt", "4i", 0.0731, 0, 0.4234], ["Pt", "4i", 0.2546, 0, 0.8863], ["Pt", "4i", 0.2859, 0, 0.3375], ["Pt", "4i", 0.3514, 0, 0.6941], ["Sb", "4i", 0.4263, 0, 0.2376]], "relaxed_in": "r²SCAN", "starting_structure": "a calculated one from the Open Quantum Materials Database"}, "ground_state": {"method": "r²SCAN", "program": "our DFT code", "energy_above_hull_meV_per_atom": 83, "magnetic_order": "none"}, "run_times": {"this_property": ["Our DFT code, r²SCAN single point with Bader charges (11 atoms, 480 k-points): 29 s on 16 vCPUs (Intel Xeon)."]}}